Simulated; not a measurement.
{"formula": "CsRbBeF4", "space_group": "P2_1/m", "property": "orbital make-up of the electronic states", "method": {"name": "r²SCAN, with Löwdin's projections of the states", "program": "our DFT code", "known_error": "In our tests on 61 crystals, our DFT code and VASP agreed within 0.05 eV on a centre and 1 point on a share nine times in ten, but another choice of orbitals often changes a share by 10 to 60% of itself, and typically moves a centre by 0.1 eV, or by 0.3 for an early metal's d and 0.7 for a metal's p."}, "notes": ["Our DFT code projects the states on free atoms' orbitals, made orthogonal by Löwdin's method, and our own script averages over energy, so counts and shares are approximate.", "A shell's centre is the mean energy of the middle 80% of its filled states, over all its element's atoms, and its marks are the means around their 10% and 90% points. Its count includes its share of the bonds, so a formally empty shell has one too.", "What a shell has below the lowest energy that is counted, as in the 2s bands of N, O and F, is left out, so its count can be short.", "Energies are from the valence-band top, and states are counted down to −12 eV, or −17 for Cs 5p and Rb 4p. A shell may have gaps between its marks, so its centre is a mean and needn't be a level. Weight in a distant band can pull a mark far out, and the centre too.", "The shares of the highest filled and the lowest empty state are means over any states that are degenerate with them. Those within 0.3 eV can differ, since a flatter band nearby can outweigh that state.", "The empty d shell of Cs isn't projected on, so the other atoms' shares take in part of that weight.", "These states are calculated without spin–orbit coupling, which would split Cs 5p and Rb 4p.", "The remaining notes are on the crystal's structure and ground state.", "The gap of a halide in r²SCAN is typically 25 to 35% too narrow, by our tests."], "caution": "Some of these results are doubtful; see the notes after them.", "structure": {"cell": {"a": 5.692, "b": 5.806, "c": 8.013, "beta": 95.27}, "sites": [["Cs", "2e", 0.2627, 0.25, 0.1237], ["Rb", "2e", 0.7901, 0.25, 0.5162], ["Be", "2e", 0.2902, 0.25, 0.7134], ["F", "2e", 0.299, 0.25, 0.5171], ["F", "2e", 0.5428, 0.25, 0.8017], ["F", "4f", 0.1534, 0.033, 0.7616]], "relaxed_in": "r²SCAN", "starting_structure": "a calculated one from the Alexandria database"}, "values": {"filled_shells": {"Cs 5p": {"electrons_per_atom": 5.9, "centre_eV": -4.59, "lower_mark_eV": -4.8, "upper_mark_eV": -3.6}, "Rb 4p": {"electrons_per_atom": 5.9, "centre_eV": -6.89, "lower_mark_eV": -7.1, "upper_mark_eV": -6.4}, "F 2p": {"electrons_per_atom": 5.7, "centre_eV": -1.11, "lower_mark_eV": -2.6, "upper_mark_eV": -0.2}}, "shares_within_0.3_eV_of_the_valence_band_top_percent": {"F 2p": 98, "the rest": 2}, "shares_within_0.3_eV_of_the_conduction_band_bottom_percent": {"F 2p": 1, "the rest": 99}, "shares_of_the_highest_filled_state_percent": {"F 2p": 98, "the rest": 2}, "shares_of_the_lowest_empty_state_percent": {"the rest": 100}}, "ground_state": {"method": "r²SCAN", "program": "our DFT code", "energy_above_hull_meV_per_atom": 20, "magnetic_order": "none"}, "notes_on_the_results": {"notes": ["The highest energy at which Cs 5p holds most of the states is −4.35 eV, and the next band begins 1.40 eV above that. The highest energy at which Rb 4p holds most of the states is −6.65 eV, and the next band begins 1.80 eV above that.", "The rest of the states lies in shells that aren't named, such as most elements' outer s, or in no orbital, as between the atoms. At the conduction-band bottom it is so large that the named shells are a poor description. Most metals' empty p shells aren't projected on, so their neighbours' counts and shares take in part of that weight.", "The remaining notes are on the crystal's structure and ground state.", "The crystal's relaxation moved far from the starting structure."]}, "run_times": {"this_property": ["Our DFT code, r²SCAN single point with density of states (14 atoms, 100 k-points, 700-point k-mesh for the density of states): 49 s on 16 vCPUs (Intel Xeon)."]}}